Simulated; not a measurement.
{"title": "HCl turning OH into H₂O, on bare tetragonal SrTiO₃(001), TiO₂-ended (after 1 HCl), with its Cl going to Ti", "sort": "an anion's removal by an acid", "process": "chemical etching, by neutral molecules or atoms in a vacuum, with no ions, light or solvent", "equation": "*Ti + *OH + HCl(g) → *Ti–Cl + H₂O(g)", "notation": "A star marks an atom that is bound to the rest of the solid, a dot a dangling bond, and (g) one molecule or atom in the gas. A cation is written with every halogen that touches it, shared ones included, and without its other anions, so that isn't its valence.", "surface": "bare tetragonal SrTiO₃(001), TiO₂-ended. The surface had already been through *Ti + *O + HCl(g) → *Ti–Cl + *O–H. Each earlier step gave the lowest such product that a search found, whatever its barrier.", "molecules": ["HCl, hydrogen chloride"], "series": [{"series": "A molecule parts over two of the surface's atoms (the etchant: HCl; the proton's relay: none; the earlier steps: 1 × HCl on one anion; the atoms to which its halves are drawn: a cation and OH)", "what_changes": "the surface and its site", "here": "bare tetragonal SrTiO₃(001), TiO₂-ended; Ti and OH"}, {"series": "A molecule parts over two of the surface's atoms (the etchant: HX; the proton's relay: none; the surface: bare tetragonal SrTiO₃(001), TiO₂-ended; the earlier steps: 1 × HX on one O; the atoms to which its halves are drawn: Ti and OH)", "what_changes": "the halogen X", "here": "Cl"}], "method": {"slab": "The slab was cut from the bulk crystal, with 5 planes, of which the lowest 2 are held. Its back is bare and relaxed. For this record DFT relaxed all but the 40 held atoms of the slab's 106 (Sr₁₆Ti₂₄HO₆₄Cl), in a periodic cell of 11.00 by 11.00 Å at 90° (1.21 nm²) that is 25 Å high.", "dft": "Plane-wave PAW DFT, with a cutoff of 540 eV (around which the plane waves fade out), a 2×2 mesh of k-points shifted from Γ by 0.5 and 0.5 of a step, Gaussian smearing of 0.01 eV and a dipole correction. Each gas is one molecule in a box, at the same cutoff. Structures were converged on r²SCAN+rVV10's own forces, to 0.03 eV/Å unless a doubt says otherwise, by our optimiser, in which a learned potential only chooses the next point. Each energy is then a single point with a search for lower electronic states, magnetic ones included. The values in HSE06-D3(BJ), rev-vdW-DF2, RPBE and ωB97M-V are such single points on r²SCAN+rVV10's structures, and not those methods' own minima or saddles. RPBE has no dispersion term, so can put a state that dispersion binds, as it does a large adsorbed molecule, far too high.", "search": "Paths were searched with the potential PET-MAD (PET-MAD-S 1.6, learned from r²SCAN without spin), with D3(BJ) added. From 2 choices of reacting atoms it relaxed 110 poses with the bonds half made, tried to climb from 16 of them to saddles, and drove the bonds from 10 other starts, and found 5 paths, repeats included. 3 of the lowest paths were then tried in DFT. The record gives one that runs downhill from the gas if there is one, and otherwise the lowest, preferring those without side reactions. Each saddle has a negative curvature in DFT, and was followed down on both sides. A lower path, or another reaction altogether, may exist. Any barrier between the gas and the path's start wasn't searched for in DFT. Beside those counts, a second search from 38 new starts, with another learned potential, offered DFT one further path. The path that is given came from it. DFT also relaxed another form of the surface before the step, which was built from another halogen's case.", "zero_point_terms": "They are harmonic, from the vibrations of 17 atoms at and around the reacting bonds, with all the others held.", "warnings": "The optimiser's points go through the program's interface for dynamics, which can warn of a trajectory's energy whenever the search jumps to an unrelated structure. A real change of electronic state at a given structure shows against its single point, and is then listed as a doubt."}, "known_errors": ["This sort of step hasn't been checked against measurements. Where 17 saddles from the same search were set against experiments, mostly for small molecules on silicon and metals, r²SCAN+rVV10's energy from the gas was off by 0.38 eV on average (70% of their mean size), and too low in 16.", "In a random 44 steps with a whole barrier, a harder search from another seed moved that by a mean 0.04 eV (3%), and lowered no highest saddle by over 0.05 eV, but in two it found only a barrier 0.3 or 0.5 eV (5 or 48%) higher. Of eight with a partial or stray path, it lowered one by 1.05 eV (75% of those barriers' mean). Of 11 with no barrier, it gave a saddle in one. ", "Energies are electronic ones, extrapolated to no smearing, with no zero-point, thermal or entropy terms and no spin–orbit coupling. They hold for this slab and coverage, and the slab's size wasn't varied for this case.", "A surface that earlier steps prepared may not be in its lowest form. "], "doubts": ["This slab is the plain cut of the crystal's low-temperature form, and leaves out any reconstruction of the real face.", "Some of these results are doubtful; see the notes after them."], "reacting_bonds": {"mechanism_searched": "The molecule's Cl goes to Ti. Its H goes to OH, which leaves as H₂O.", "site_and_mechanism": "over two bonded atoms", "bonds_to_form": ["Ti85–Cl107", "O89–H108"], "bonds_to_break": ["Cl107–H108"], "bonds_free_to_break_or_stay": ["O89–Sr65", "O89–Sr69", "O89–Ti81", "O89–Ti85"]}, "outcome": "One saddle was found on the path. The step's largest rise is from the path's end to the products apart.", "values": [{"quantity": "barrier", "definition": "The energy of the saddle less that of the adsorbed complex. The path itself starts 0.20 eV above the latter, and no barrier between those two was calculated.", "eV": {"r²SCAN+rVV10": 0.41, "HSE06-D3(BJ)": 0.41, "rev-vdW-DF2": 0.39, "RPBE": 0.34, "ωB97M-V": 0.38}, "agreement": "The slab's 4 methods with dispersion span 0.03 eV, or 7% of r²SCAN+rVV10's value.", "zero_point_term_to_add_eV": {"r²SCAN+rVV10": 0.01}}, {"quantity": "saddle's energy from the gas", "definition": "The energy of the saddle less that of the reactants apart. It's negative where the saddle lies below the gas's level.", "eV": {"r²SCAN+rVV10": -0.51, "HSE06-D3(BJ)": -0.53, "rev-vdW-DF2": -0.42, "RPBE": 0.03, "ωB97M-V": -0.4}, "agreement": "The slab's 4 methods with dispersion agree on the sign, and span 0.13 eV, or 25% of r²SCAN+rVV10's value.", "zero_point_term_to_add_eV": {"r²SCAN+rVV10": 0.04}}, {"quantity": "reverse barrier", "definition": "The energy of the saddle less that of the path's end.", "eV": {"r²SCAN+rVV10": 0.49, "HSE06-D3(BJ)": 0.56, "rev-vdW-DF2": 0.44, "RPBE": 0.45, "ωB97M-V": 0.56}, "agreement": "The slab's 4 methods with dispersion span 0.12 eV, or 24% of r²SCAN+rVV10's value.", "zero_point_term_to_add_eV": {"r²SCAN+rVV10": -0.13}}, {"quantity": "largest rise", "definition": "Each method's own largest rise from one state to a later one, between the reactants and the products, among the states that it calculated. In r²SCAN+rVV10 it's from the path's end to the products apart. In r²SCAN+rVV10 its surface after the step lies 0.55 eV above the lowest product found, so a better way to the gas may need up to that much less.", "eV": {"r²SCAN+rVV10": 1.34, "HSE06-D3(BJ)": 1.23, "rev-vdW-DF2": 1.08, "RPBE": 0.41, "ωB97M-V": 1.36}, "agreement": "The slab's 4 methods with dispersion span 0.28 eV, or 21% of r²SCAN+rVV10's value.", "zero_point_term_to_add_eV": {"r²SCAN+rVV10": -0.12}}, {"quantity": "adsorption energy", "definition": "The energy of the adsorbed complex less that of the reactants apart. It's negative where the gas binds, before it reacts. Only places near the reacting sites were searched.", "eV": {"r²SCAN+rVV10": -0.92, "HSE06-D3(BJ)": -0.94, "rev-vdW-DF2": -0.81, "RPBE": -0.31, "ωB97M-V": -0.78}, "agreement": "The slab's 4 methods with dispersion agree on the sign, and span 0.16 eV, or 17% of r²SCAN+rVV10's value. RPBE, without dispersion, has the same sign as r²SCAN+rVV10.", "zero_point_term_to_add_eV": {"r²SCAN+rVV10": 0.02}}, {"quantity": "reaction energy"}, {"quantity": "reaction energy to the lowest product found"}, {"quantity": "reaction energy before anything leaves"}, {"quantity": "desorption energy of what leaves", "definition": "The energy of the products apart less that of the path's end. It includes the surface's relaxation afterwards, and no barrier to it was searched for. In r²SCAN+rVV10 its surface after the step lies 0.55 eV above the lowest product found, so a better way to the gas may need up to that much less.", "eV": {"r²SCAN+rVV10": 1.34, "HSE06-D3(BJ)": 1.23, "rev-vdW-DF2": 1.08, "RPBE": 0.41, "ωB97M-V": 1.36}, "agreement": "The slab's 4 methods with dispersion agree on the sign, and span 0.28 eV, or 21% of r²SCAN+rVV10's value. RPBE, without dispersion, has the same sign as r²SCAN+rVV10.", "zero_point_term_to_add_eV": {"r²SCAN+rVV10": -0.12}}, {"quantity": "reaction energy, from a lower form of the surface"}], "rate_constants": {"about": "log₁₀ of rates in s⁻¹ over one saddle at one site, by harmonic transition-state theory. Each takes its method's energies, and r²SCAN+rVV10's quantum vibrations of the atoms that the zero-point terms cover, with those under 50 cm⁻¹ raised to that. The spread is that of the methods with dispersion. It isn't the whole error, since tunnelling, other paths, anharmonic motion and the other atoms' entropy are left out. None is given where a barrier is too low for the theory, or from a molecule that the method binds by under 3kT. They haven't been checked against measurements, and aren't rates of growth or etching.", "tables": [{"of": "From the gas over the saddle. It's for a free site and an ideal gas at 1 Torr, and holds while adsorbed molecules mostly desorb again. None is given where they would mostly fill the site. The products lie above this saddle, so the whole step can be far slower.", "rates": [{"celsius": 600, "log10_per_second": {"r²SCAN+rVV10": null, "HSE06-D3(BJ)": null, "rev-vdW-DF2": null, "RPBE": 2.3, "ωB97M-V": 4.8}}]}, {"of": "From the adsorbed complex over the saddle. The molecule can desorb instead, so this doesn't rank gases by how readily they react. The products lie above this saddle, so the whole step can be far slower.", "rates": [{"celsius": 25, "log10_per_second": {"r²SCAN+rVV10": 5.7, "HSE06-D3(BJ)": 5.6, "rev-vdW-DF2": 6.0, "RPBE": 6.8, "ωB97M-V": 6.2}, "spread_in_decades": 0.6}, {"celsius": 250, "log10_per_second": {"r²SCAN+rVV10": 8.9, "HSE06-D3(BJ)": 8.8, "rev-vdW-DF2": 9.1, "RPBE": 9.5, "ωB97M-V": 9.2}, "spread_in_decades": 0.4}, {"celsius": 600, "log10_per_second": {"r²SCAN+rVV10": 10.6, "HSE06-D3(BJ)": 10.5, "rev-vdW-DF2": 10.7, "RPBE": 10.9, "ωB97M-V": 10.7}, "spread_in_decades": 0.2}]}, {"of": "Backwards from the path's end over the saddle. The molecule can desorb instead, so this doesn't rank gases by how readily they react.", "rates": [{"celsius": 25, "log10_per_second": {"r²SCAN+rVV10": 6.4, "HSE06-D3(BJ)": 5.2, "rev-vdW-DF2": 7.3, "RPBE": 7.1, "ωB97M-V": 5.2}, "spread_in_decades": 2.1}, {"celsius": 250, "log10_per_second": {"r²SCAN+rVV10": 9.1, "HSE06-D3(BJ)": 8.4, "rev-vdW-DF2": 9.6, "RPBE": 9.5, "ωB97M-V": 8.4}, "spread_in_decades": 1.2}, {"celsius": 600, "log10_per_second": {"r²SCAN+rVV10": 10.5, "HSE06-D3(BJ)": 10.1, "rev-vdW-DF2": 10.8, "RPBE": 10.7, "ωB97M-V": 10.1}, "spread_in_decades": 0.7}]}]}, "states": {"about": "All of these are r²SCAN+rVV10's, unless a key names another method. An atom's number is its place in the cell, and a bonded neighbour is any atom within about 1.3 times the sum of the covalent radii, which at a saddle can be a mere contact. Energies count from the surface before the step, with any arriving gas far away. An imaginary wavenumber is from DFT's curvature along a direction that the optimiser's model gave, so its size is a lower limit. Stiff vibrations are the harmonic ones above 1300 cm⁻¹, of the atoms around the reacting bonds alone. A slab's gap and edges are those of the whole thin slab at its k-points, surface states and underside included, so they aren't the material's own. Those points omit Γ, so they can overstate even the slab's gap, and serve only to compare states. Where a molecule has no bound empty level, its LUMO is a state of its box. The dipole is the whole cell's, and is positive where its positive end is on top.", "in_order": [{"state": "the surface before the step", "is": "a minimum", "lengths_Å": {"O89–Sr65": 2.74, "O89–Sr69": 2.98, "O89–Ti81": 2.19, "O89–Ti85": 2.09}, "stiff_vibrations_per_cm": [3699], "bonded_neighbours_Å": {"Sr65": "12 O at 2.65 to 2.94", "Sr69": "12 O at 2.61 to 2.98", "Ti81": "O101 1.82, O93 1.84, O97 2.11, O77 2.19, O89 2.19, Cl105 2.27", "Ti85": "O99 1.82, O96 1.83, O73 1.84, O102 2.06, O89 2.09", "O89": "H106 0.97, Ti85 2.09, Ti81 2.19, Sr65 2.74, Sr69 2.98"}, "bader_charges_e": {"Sr65": 1.62, "Sr69": 1.63, "Ti81": 2.28, "Ti85": 2.27, "O89": -1.29}, "gap_eV": {"r²SCAN+rVV10": 1.86, "HSE06-D3(BJ)": 3.02}, "band_edges_from_the_vacuum_eV": {"r²SCAN+rVV10": {"highest_filled": -6.26, "lowest_empty": -4.4}, "HSE06-D3(BJ)": {"highest_filled": -6.96, "lowest_empty": -3.94}}, "dipole_e_Å": -0.41}, {"state": "the arriving gas", "is": "a molecule of HCl", "lengths_Å": {"Cl107–H108": 1.28}, "stiff_vibrations_per_cm": [2974], "bonded_neighbours_Å": {"Cl107": "H108 1.28", "H108": "Cl107 1.28"}, "bader_charges_e": {"Cl107": -0.29, "H108": 0.29}, "homo_lumo_gap_eV": {"r²SCAN+rVV10": 7.77, "HSE06-D3(BJ)": 8.29}}, {"state": "the adsorbed complex", "is": "a minimum off the path, the lowest that was found with the gas whole, which may lie at another site", "energy_eV": -0.92, "lengths_Å": {"Cl107–H108": 1.44, "Cl107–Ti86": 2.54, "H108–Cl105": 1.73}, "stiff_vibrations_per_cm": [1316, 3700], "bonded_neighbours_Å": {"Ti86": "O100 1.81, O95 1.85, O74 1.97, O90 2.08, O101 2.13, Cl107 2.54", "Cl105": "Ti81 2.42", "Cl107": "H108 1.44, Ti86 2.54", "H108": "Cl107 1.44"}, "bader_charges_e": {"Ti86": 2.3, "Cl105": -0.6, "Cl107": -0.5, "H108": 0.42, "sum over the atoms from the gas": -0.08}, "gap_eV": {"r²SCAN+rVV10": 1.85, "HSE06-D3(BJ)": 3.01}, "dipole_e_Å": -0.39, "other_bonds_since_the_reactants": "Ti86–Cl107 formed"}, {"state": "the path's start", "is": "a minimum", "energy_eV": -0.72, "lengths_Å": {"Ti85–Cl107": 2.68, "O89–H108": 2.55, "Cl107–H108": 1.37, "O89–Sr65": 2.6, "O89–Sr69": 2.81, "O89–Ti81": 2.14, "O89–Ti85": 2.12}}, {"state": "the saddle", "is": "a saddle", "energy_eV": -0.51, "lengths_Å": {"Ti85–Cl107": 2.66, "O89–H108": 1.56, "Cl107–H108": 1.38, "O89–Sr65": 2.88, "O89–Sr69": 3.04, "O89–Ti81": 2.17, "O89–Ti85": 2.22}, "angles_deg": {"H108–Cl107–Ti85": 64, "O89–Ti85–Cl107": 70, "Cl107–H108–O89": 147, "Sr65–O89–H108": 148, "Sr69–O89–H108": 119, "Ti81–O89–H108": 114, "Ti85–O89–H108": 77}, "imaginary_wavenumber_per_cm": 225, "stiff_vibrations_per_cm": [1838, 3631], "bonded_neighbours_Å": {"Sr65": "12 O at 2.62 to 2.91", "Sr69": "12 O at 2.58 to 3.04", "Ti81": "O101 1.82, O93 1.83, O97 2.11, O89 2.17, O77 2.20, Cl105 2.27", "Ti85": "O96 1.79, O99 1.83, O73 1.91, O102 2.06, O89 2.22, Cl107 2.66", "O89": "H106 0.97, Ti81 2.17, Ti85 2.22, Sr65 2.88, Sr69 3.04", "Cl107": "H108 1.38, Ti85 2.66", "H108": "Cl107 1.38"}, "bader_charges_e": {"Sr65": 1.62, "Sr69": 1.63, "Ti81": 2.28, "Ti85": 2.27, "O89": -1.28, "Cl107": -0.47, "H108": 0.44}, "gap_eV": {"r²SCAN+rVV10": 1.86, "HSE06-D3(BJ)": 3.01}, "dipole_e_Å": -0.5}, {"state": "the path's end", "is": "a minimum", "energy_eV": -1.0, "lengths_Å": {"Ti85–Cl107": 2.31, "O89–H108": 0.98, "Cl107–H108": 2.59, "O89–Sr65": 3.15, "O89–Sr69": 3.21, "O89–Ti81": 2.31, "O89–Ti85": 2.33}, "stiff_vibrations_per_cm": [1612, 3579, 3626], "bonded_neighbours_Å": {"Sr65": "11 O at 2.59 to 2.90", "Sr69": "11 O at 2.60 to 2.96", "Ti81": "O93 1.78, O101 1.83, O97 2.05, O77 2.13, O89 2.31, Cl105 2.30", "Ti85": "O96 1.77, O99 1.83, O102 2.06, O73 2.12, O89 2.33, Cl107 2.31", "O89": "H106 0.98, H108 0.98, Ti81 2.31, Ti85 2.33", "Cl107": "Ti85 2.31", "H108": "O89 0.98"}, "bader_charges_e": {"Sr65": 1.62, "Sr69": 1.62, "Ti81": 2.26, "Ti85": 2.26, "O89": -1.27, "Cl107": -0.65, "H108": 0.65}, "gap_eV": {"r²SCAN+rVV10": 1.82, "HSE06-D3(BJ)": 2.97}, "dipole_e_Å": -0.65}, {"state": "the surface after the step", "is": "a minimum", "lengths_Å": {"Ti85–Cl107": 2.24}, "bonded_neighbours_Å": {"Sr65": "11 O at 2.58 to 2.88", "Sr69": "11 O at 2.58 to 2.96", "Ti81": "O93 1.77, O101 1.85, O97 2.03, O77 2.11, Cl105 2.24", "Ti85": "O96 1.76, O99 1.85, O102 2.03, O73 2.11, Cl107 2.24", "Cl107": "Ti85 2.24"}, "bader_charges_e": {"Sr65": 1.61, "Sr69": 1.61, "Ti81": 2.22, "Ti85": 2.22, "Cl107": -0.61}, "gap_eV": {"r²SCAN+rVV10": 1.82, "HSE06-D3(BJ)": 2.98}, "band_edges_from_the_vacuum_eV": {"r²SCAN+rVV10": {"highest_filled": -6.71, "lowest_empty": -4.89}, "HSE06-D3(BJ)": {"highest_filled": -7.44, "lowest_empty": -4.46}}, "dipole_e_Å": -0.71}, {"state": "the leaving gas", "is": "a molecule of H₂O", "lengths_Å": {"O89–H108": 0.96}, "stiff_vibrations_per_cm": [1642, 3810, 3912], "bonded_neighbours_Å": {"O89": "H108 0.96, H106 0.96", "H108": "O89 0.96"}, "bader_charges_e": {"O89": -1.14, "H108": 0.57}, "homo_lumo_gap_eV": {"r²SCAN+rVV10": 7.22, "HSE06-D3(BJ)": 7.97}}]}, "structures": {"about": "Positions in Å of the reacting groups and the atoms that hold them, with the vacuum along +z. The minima and saddles are r²SCAN+rVV10's. The slab is periodic in its plane, so two bonded atoms may be printed a cell apart.", "the path's start": "Sr65 2.72 -0.01 11.87; Sr69 0.02 2.72 11.96; O73 0.01 -0.02 11.87; O77 2.76 2.74 11.85; Ti81 2.81 2.94 13.91; Ti85 -0.17 -0.05 13.78; O89 1.52 1.23 13.82; O93 4.17 4.13 13.76; O96 -1.36 -1.41 13.80; O97 4.18 1.35 13.73; O99 -1.31 1.36 13.73; O101 1.42 4.08 13.70; O102 1.42 -1.41 13.77; Cl105 2.60 2.58 16.27; H106 2.10 0.67 14.35; Cl107 0.24 0.29 16.41; H108 1.17 1.29 16.34", "the saddle": "Sr65 2.72 0.01 11.88; Sr69 0.02 2.73 11.97; O73 0.10 0.04 11.88; O77 2.70 2.67 11.85; Ti81 2.84 2.98 14.03; Ti85 -0.18 -0.09 13.77; O89 1.52 1.27 14.17; O93 4.18 4.16 13.62; O96 -1.37 -1.42 13.71; O97 4.16 1.36 13.74; O99 -1.30 1.35 13.71; O101 1.42 4.08 13.73; O102 1.42 -1.38 13.77; Cl105 3.01 2.99 16.29; H106 2.21 0.63 14.43; Cl107 0.06 0.33 16.38; H108 0.85 1.11 15.57", "the path's end": "Sr65 2.72 -0.01 11.86; Sr69 0.00 2.72 11.96; O73 0.13 0.10 11.87; O77 2.66 2.62 11.87; Ti81 2.93 3.02 13.94; Ti85 -0.26 -0.17 13.94; O89 1.47 1.30 14.44; O93 4.21 4.19 13.54; O96 -1.42 -1.46 13.55; O97 4.11 1.36 13.73; O99 -1.30 1.33 13.72; O101 1.44 4.07 13.71; O102 1.42 -1.33 13.73; Cl105 3.07 3.05 16.24; H106 2.10 0.64 14.78; Cl107 -0.26 -0.31 16.24; H108 1.07 1.68 15.25"}, "notes_on_the_results": {"doubts": ["One of the potential's lowest adsorbed complexes reacted as DFT relaxed it, by this step or another, so there may be a way with no barrier.", "In the adsorbed complex, from which the barrier counts, the gas is bonded to Ti86 and not to the reacting site. It binds there by 0.92 eV in r²SCAN+rVV10, so much of that value may be its release, and not the reaction's own barrier."]}, "run_times": ["search for the lowest product with the learned potential PET-MAD and D3(BJ) (106 atoms): 344 s on 16 vCPUs (AMD EPYC).", "r²SCAN+rVV10 relaxation, with the learned potential PET-MAD choosing the steps, 10 runs (104 to 108 atoms): 68 to 394 s each on 16 vCPUs (AMD EPYC, AMD EPYC 9755, Intel Xeon).", "r²SCAN+rVV10 single point, with a search for lower electronic states, 13 runs (104 to 108 atoms): 186 to 729 s each on 16 vCPUs (AMD EPYC, AMD EPYC 9755, Intel Xeon, Intel Xeon 6975P-C, Intel Xeon Platinum 8488C).", "r²SCAN+rVV10 relaxation of a molecule in the DFT code, with the learned potential PET-MAD choosing the steps, 2 runs (2 to 3 atoms): 11 to 13 s each on 8 vCPUs (AMD EPYC).", "r²SCAN+rVV10 single point of a molecule in the DFT code, with a search for lower electronic states, 2 runs (2 to 3 atoms): 15 to 51 s each on 8 vCPUs (AMD EPYC, Intel Xeon).", "relaxations with the learned potential PET-MAD and D3(BJ) (106 atoms): 330 s on 8 vCPUs (AMD EPYC).", "search for the step's paths with the learned potential PET-MAD and D3(BJ) (108 atoms): 2,907 s on 16 vCPUs (Intel Xeon).", "starts for a second search with the learned potential PET-MAD and D3(BJ) (108 atoms): 475 s on 8 vCPUs (AMD EPYC).", "searches for saddles and their ends with a learned potential, and not DFT (108 atoms): 136 s on one shared H100.", "single points on a second search's paths with the learned potential PET-MAD and D3(BJ) (108 atoms): 130 s on 4 vCPUs (Intel Xeon).", "r²SCAN+rVV10 search for saddles and their ends in the DFT code, with the learned potential PET-MAD choosing the steps (108 atoms): 2,140 s on 16 vCPUs (Intel Xeon).", "rev-vdW-DF2 single point, with a search for lower electronic states, 3 runs (105 to 106 atoms): 110 to 244 s each on 16 vCPUs (AMD EPYC, AMD EPYC 9755, Intel Xeon).", "RPBE single point, with a search for lower electronic states, 3 runs (105 to 106 atoms): 112 to 345 s each on 16 vCPUs (AMD EPYC 9755, Intel Xeon).", "HSE06-D3(BJ) single point, with a search for lower electronic states, 3 runs (105 to 106 atoms): 30 to 37 s each on one H100.", "ωB97M-V single point, with a search for lower electronic states, 3 runs (105 to 106 atoms): 77 to 89 s each on one H100.", "rev-vdW-DF2 single point of a molecule in the DFT code, with a search for lower electronic states, 2 runs (2 to 3 atoms): 12 to 49 s each on 8 vCPUs (AMD EPYC, Intel Xeon).", "RPBE single point of a molecule in the DFT code, with a search for lower electronic states, 2 runs (2 to 3 atoms): 6 to 27 s each on 8 vCPUs (AMD EPYC, Intel Xeon).", "HSE06-D3(BJ) single point of a molecule in the DFT code, with a search for lower electronic states, 2 runs (2 to 3 atoms): 14 to 38 s each on 8 vCPUs (AMD EPYC, Intel Xeon).", "ωB97M-V single point of a molecule in the DFT code, with a search for lower electronic states, 2 runs (2 to 3 atoms): 33 to 136 s each on 8 vCPUs (AMD EPYC, Intel Xeon).", "rev-vdW-DF2 single points on 4 structures in the DFT code, with a search for lower electronic states (108 atoms): 368 s on 16 vCPUs (AMD EPYC).", "RPBE single points on 4 structures in the DFT code, with a search for lower electronic states (108 atoms): 707 s on 16 vCPUs (Intel Xeon).", "HSE06-D3(BJ) single points on 4 structures in the DFT code, with a search for lower electronic states (108 atoms): 165 s on one H100.", "ωB97M-V single points on 4 structures in the DFT code, with a search for lower electronic states (108 atoms): 312 s on one H100.", "r²SCAN+rVV10 force constants by finite differences in the DFT code, 5 runs (105 to 108 atoms): 1,623 to 3,817 s each on 16 vCPUs (AMD EPYC, Intel Xeon).", "r²SCAN+rVV10 force constants by finite differences in the DFT code, 2 runs (2 to 3 atoms): 27 to 134 s each on 8 vCPUs (AMD EPYC, Intel Xeon)."]}